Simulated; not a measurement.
{"film": "amorphous In–Ga–Zn oxide (In:Ga:Zn = 3:1:1)", "defect": "an oxygen vacancy", "method": "Plane-wave PAW DFT in VASP 6.6.1, with the potentials In_d, Ga_d_GW, Zn, O and H, at 450 eV, in a periodic amorphous cell of about 72 metal atoms, made self-consistent at the one k-point (¼, ¼, ¼). Each run begins with a rough one in PBEsol, which in a charged cell gives a BRMIX warning, as it starts from neutral atoms. Every run is a single point at a structure that r²SCAN relaxed in our DFT code, in a cell that a learned potential had quenched. A defect's structure is a minimum from a search about one site. It needn't be the lowest there, nor its charge the stable one. The cell has one defect for about 100 O, and a uniform background cancels any charge. Its O are matched to the perfect film's by the least movement, which also names any vacant site, and a distance from the defect is from the nearest of that site and its H. r²SCAN and LAK are meta-GGAs, and HSE06 is a screened hybrid. A quadrupole coupling, as NMR sees it, is C_Q = eQV_zz/h, where V_zz is the largest principal value in size of the electric field gradient at the nucleus, with the atoms at rest and no spin. η is that tensor's asymmetry, from 0 to 1, and near 1 the sign of C_Q means little. Q is 2.85783 for ²H, −25.58 for ¹⁷O, 772 for ¹¹⁵In, 107 for ⁷¹Ga and 122 for ⁶⁷Zn, in mb (Pyykkö, Mol. Phys. 116, 1328, 2018), the last good to 8%. The cores are frozen, so their polarisation is left out. The atoms described are any H, any hydroxyl's O, the nearest metal to any H on metal and, where electrons are trapped, the nearby metal or pair of metals whose spheres gain most s electrons in r²SCAN. Beside an H, those must also match the metals that hold the electrons in our DFT code. If that leaves no O or no metal, the most changed one is added, which is that within 4 Å whose 1s level the defect moves most, up or down. In, Ga and Zn count as bonded to O within 2.65, 2.35 and 2.5 Å, and to H within 2.45, 2.2 and 2.25, and H to O within 1.3.", "film's_making": "The film is modelled by 8 cubic, periodic and stoichiometric cells of 168 atoms, with no surface and no hydrogen of their own. A learned potential cooled each from a melt, at 10 K/ps from 1,900 to 700 K, at no pressure. r²SCAN relaxed the cells to zero pressure, though a cube keeps a shear stress of about 1 GPa, and aged them: it put a vacancy (neutral, and +2) or a proton at each O, or a hydride beside each metal atom, relaxed, undid that and relaxed again, and kept any form that was over 0.04 eV lower with no O–O or metal–metal bond. A wider search can still find lower ones. A sputtered or ALD film isn't made so, and its structure may differ.", "known_errors": "Against PySCF's r²SCAN with all electrons in 11 small molecules, the gradients at In, Ga and Zn were on average 10 to 12% too small with the usual potentials, and 2 to 4% with semicore ones, which free the next s and p shells. With either they were about 4% too small at O, and 3% too large at H. In four cells of amorphous InGaZnO₄, semicore potentials raised In's by 10%, Ga's by 9% and Zn's by 4%. No value here is corrected for that. In five defects' cells with the usual potentials, a cutoff of 600 eV or four k-points moved an element's in r²SCAN by under 1% on average. No larger cell was tried, and no second code has repeated a film.", "lab_check": "Against seven measured couplings of Zn, Ga and O in crystalline oxides and hydroxides, r²SCAN's median miss was 20%, which misses our bar of 15%, LAK's 20% and HSE06's 18%. r²SCAN's were 20 to 26% too small at three Ga, 43% at the one Zn, and up to 17% too large at three O. With semicore potentials, which we tried afterwards, its median miss was 18%. We found none at In or H, or in a film.", "series": "Quadrupole couplings: oxygen vacancies in amorphous In–Ga–Zn oxide (In:Ga:Zn = 3:1:1)", "cell": {"name": "cell 7, site 151", "atoms_with_no_defect": "In42 Ga14 Zn14 O98", "side_Å": 12.91, "film's_density_g/cm³": 6.27}, "charge": "+2", "metals_about_the_vacant_site_in_the_perfect_film": "In4", "atoms_within_4_Å_of_the_defect_or_described_below,_by_their_numbers_in_this_cell,_xyz_in_Å": "the vacant site: 0.00 0.00 0.00; O 85: 0.06 1.68 0.42; In 5: -1.59 1.00 -1.05; In 34: 2.19 1.07 0.19; In 20: -0.30 0.76 2.33; O 112: 1.74 -0.17 1.84; O 145: -1.48 -0.93 -1.99; In 29: -0.40 -2.54 -1.01; O 156: -1.15 -1.03 2.34; O 90: 1.51 -2.49 -0.18; O 144: -2.87 0.67 0.56; O 135: 0.74 0.71 -3.08; Zn 65: 1.79 -2.11 1.79; O 162: 3.02 0.03 -1.38; In 11: -2.90 -1.39 1.36; O 142: -0.98 2.64 -2.09; O 143: -1.82 -3.01 0.44; O 133: 2.37 2.87 -1.12; O 106: -1.74 2.32 2.58; In 4: 2.59 -2.24 -1.97; O 158: 0.75 -2.61 -2.89; In 31: -0.68 3.72 1.20", "about_this_form": ["A wider search in r²SCAN has since found a lower form at this site and charge.", "The film doesn't go back once this defect is undone, so its changes include a lasting rearrangement."], "nuclei": [{"nucleus": "¹⁷O of atom 145", "is": "the most changed O within 4 Å", "neighbours_(and_how_many_O_each_metal_has)": "In at 2.15 Å (5 O), In at 2.17 Å (5 O), In at 2.27 Å (6 O), In at 2.38 Å (6 O)", "from_the_defect_Å": 2.65, "in_the_perfect_film": "In at 2.09 Å (5 O), In at 2.14 Å (6 O), In at 2.18 Å (6 O), In at 2.31 Å (6 O)", "moved_from_there_Å": 0.23, "in_the_perfect_film_in_r²SCAN": {"C_Q_MHz": -1.83, "η": 0.36}, "C_Q_MHz": {"r²SCAN": -2.73, "LAK": 2.57, "HSE06": 2.9}, "η": {"r²SCAN": 1.0, "LAK": 1.0, "HSE06": 1.0}}, {"nucleus": "¹¹⁵In of atom 5", "is": "the most changed metal within 4 Å", "neighbours": "O at 2.04, 2.08, 2.15, 2.32 and 2.37 Å; nearest metal Zn at 3.09 Å", "from_the_defect_Å": 2.16, "in_the_perfect_film": "O at 2.06, 2.09, 2.12, 2.23 and 2.26 Å; nearest metal Zn at 3.12 Å", "moved_from_there_Å": 0.19, "in_the_perfect_film_in_r²SCAN": {"C_Q_MHz": -119, "η": 0.98}, "C_Q_MHz": {"r²SCAN": -311, "LAK": -309, "HSE06": -329}, "η": {"r²SCAN": 0.64, "LAK": 0.64, "HSE06": 0.63}}], "other_atoms_within_4_Å": {"columns": "the atom (and its neighbours), its distance from the defect in Å, C_Q in MHz in the perfect film in r²SCAN, the same here in r²SCAN, LAK and HSE06, and η here in r²SCAN", "rows": ["O 85 (In4, was In3GaZn) 1.73 1.42 1.00 -1.08 1.01 0.93", "In 34 (5 O, was 6 O) 2.45 -152 -228 -224 -240 0.86", "In 20 (5 O) 2.47 -236 168 167 177 0.56", "O 112 (In3Zn, was In2Zn2) 2.54 -1.59 1.54 1.46 1.58 0.91", "In 29 (5 O, was 6 O) 2.76 215 307 302 327 0.48", "O 156 (In3) 2.80 5.25 4.76 4.28 5.05 0.38", "O 90 (In2Zn) 2.92 5.42 5.44 4.95 5.76 0.32", "O 144 (In4) 3.00 -2.14 -2.58 -2.50 -2.68 0.99", "O 135 (In2Ga) 3.24 3.95 3.63 3.29 3.85 0.55", "Zn 65 (4 O) 3.29 26.6 -13.1 -13.3 -13.4 0.77", "O 162 (In3Ga) 3.33 2.07 -1.90 1.76 -2.04 0.98", "In 11 (5 O) 3.49 -344 -353 -350 -373 0.40", "O 142 (InGaZn2, was InGaZn) 3.51 4.17 3.78 3.64 3.91 0.89", "O 143 (In3Zn) 3.55 3.45 3.14 3.07 3.19 0.74", "O 133 (In3Zn) 3.88 3.15 -3.16 -3.00 -3.32 0.57", "O 106 (In4) 3.89 2.80 -2.67 -2.47 -2.79 0.78", "In 4 (5 O) 3.95 -328 -335 -330 -356 0.62", "O 158 (In4) 3.97 -2.02 -1.95 -1.82 -2.07 0.65", "In 31 (6 O) 3.97 -139 97 97 103 0.68"]}, "run_times": ["r²SCAN ground state, with core levels and field gradients, in VASP, 2 runs (167 to 168 atoms): 625 to 641 s each on 16 vCPUs (AMD EPYC, Intel Xeon).", "LAK ground state, with core levels and field gradients, in VASP (167 atoms): 775 s on 16 vCPUs (Intel Xeon).", "HSE06 ground state, with core levels and field gradients, in VASP (167 atoms): 2,779 s on 16 vCPUs (AMD EPYC)."]}